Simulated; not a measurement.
{"formula": "Cu2HgGeSe2S2", "space_group": "Fmm2", "property": "Seebeck coefficient against doping and temperature", "of": {"carriers": "electrons"}, "method": {"name": "Boltzmann equation at a constant relaxation time, on HSE06's bands with spin–orbit coupling, as our own script fitted them to its levels and r²SCAN's", "program": "The DFT code and BoltzTraP2 26.3.1", "known_error": "In our tests on 16 doped crystals with gaps under 1 eV in r²SCAN, it missed 66 measured coefficients by 20 μV/K in the median, and nine in ten by under 70."}, "notes": ["BoltzTraP2 interpolated the bands from 321 k-points that symmetry leaves distinct, and misses further points near the edges by about 2 meV.", "Each mass is that of one parabolic band with as many electrons and the same conductivity or Seebeck coefficient. Those are of the electrons alone, and count the undoped crystal's own among them.", "The values without an axis are for grains of all orientations side by side.", "While one sign of carrier conducts, the coefficient depends on how the relaxation time changes with energy, and not on its length. The second set of values has scattering in proportion to the density of states, which in doped crystals missed measurements by more, nearly always falling short, and sometimes had the wrong sign.", "Doping only moves the Fermi level in the static crystal's bands, which is crude at 10²¹ per cm³. Phonon drag and polarons are left out, and whether the crystal can be so doped or so heated isn't calculated.", "The remaining notes are on the crystal's structure and ground state.", "r²SCAN puts Cu's and Ag's filled d levels too high, so such a compound's gap is typically 0.6 to 1.1 eV too narrow, and can close."], "caution": "Some of these results are doubtful; see the notes after them.", "structure": {"cell": {"a": 7.966, "b": 8.006, "c": 10.794}, "sites": [["Cu", "8b", 0.25, 0.25, 0], ["Hg", "4a", 0, 0, 0.2334], ["Ge", "4a", 0, 0, 0.7306], ["Se", "8c", 0, 0.2288, 0.8725], ["S", "8d", 0.2246, 0, 0.6008]], "relaxed_in": "r²SCAN", "starting_structure": "a calculated one from the Open Quantum Materials Database"}, "values": {"net_doping_per_cm3": [1e+18, 1e+19, 1e+20, 1e+21], "seebeck_coefficient_microvolt_per_K": {"300 K": [-223, -78, -31, null], "600 K": [-317, -144, -67, null], "900 K": [-369, -201, -103, null]}, "seebeck_coefficient_with_scattering_by_density_of_states_microvolt_per_K": {"300 K": [-173, -39, 18, null], "600 K": [-255, -85, 13, null], "900 K": [-304, -125, 0, null]}, "seebeck_coefficient_by_axis_microvolt_per_K": {"a": {"300 K": [-225, -80, -35, null], "600 K": [-320, -147, -73, null], "900 K": [-372, -206, -111, null]}, "b": {"300 K": [-225, -79, -30, null], "600 K": [-318, -144, -66, null], "900 K": [-372, -201, -102, null]}, "c": {"300 K": [-220, -77, -29, null], "600 K": [-313, -141, -61, null], "900 K": [-365, -196, -95, null]}}, "conductivity_over_relaxation_time_1e18_per_ohm_m_s": {"300 K": [0.21, 1.9, 12, null], "600 K": [0.19, 1.7, 12, null], "900 K": [0.18, 1.6, 11, null]}, "conductivity_over_relaxation_time_by_axis_1e18_per_ohm_m_s": {"a": {"300 K": [0.2, 1.8, 12, null], "600 K": [0.18, 1.7, 12, null], "900 K": [0.17, 1.5, 12, null]}, "b": {"300 K": [0.22, 1.9, 12, null], "600 K": [0.2, 1.8, 12, null], "900 K": [0.18, 1.6, 11, null]}, "c": {"300 K": [0.22, 1.9, 11, null], "600 K": [0.19, 1.7, 11, null], "900 K": [0.18, 1.6, 10, null]}}, "undoped_seebeck_coefficient_microvolt_per_K": {"600 K": -466, "900 K": -302}, "undoped_seebeck_coefficient_with_scattering_by_density_of_states_microvolt_per_K": {"600 K": -671, "900 K": -435}, "undoped_seebeck_coefficient_by_axis_microvolt_per_K": {"a": {"600 K": -410, "900 K": -264}, "b": {"600 K": -523, "900 K": -340}, "c": {"600 K": -465, "900 K": -301}}, "undoped_conductivity_over_relaxation_time_1e18_per_ohm_m_s": {"600 K": 0.0016, "900 K": 0.042}, "undoped_conductivity_over_relaxation_time_by_axis_1e18_per_ohm_m_s": {"a": {"600 K": 0.0016, "900 K": 0.042}, "b": {"600 K": 0.0016, "900 K": 0.042}, "c": {"600 K": 0.0016, "900 K": 0.042}}, "undoped_carriers_of_each_sign_per_cm3": {"600 K": 6900000000000000.0, "900 K": 2.1e+17}, "fermi_level_above_the_conduction_band_bottom_eV": {"300 K": [0.0, 0.12, 0.44, null], "600 K": [-0.06, 0.1, 0.42, null], "900 K": [-0.14, 0.06, 0.39, null]}, "conductivity_mass_in_electron_masses": {"300 K": [0.13, 0.15, 0.24, null], "600 K": [0.15, 0.16, 0.24, null], "900 K": [0.17, 0.18, 0.25, null]}, "seebeck_mass_in_electron_masses": {"300 K": [0.12, 0.13, 0.23, null], "600 K": [0.13, 0.13, 0.25, null], "900 K": [0.14, 0.15, 0.27, null]}, "highest_power_factor_over_relaxation_time_1e10_W_per_m_K2_s": {"300 K": 1.8, "600 K": 7.4, "900 K": 16}, "doping_at_that_power_factor_per_cm3": {"300 K": 1e+20, "600 K": 2e+20, "900 K": 2e+20}, "seebeck_coefficient_at_that_power_factor_microvolt_per_K": {"300 K": -34, "600 K": -67, "900 K": -95}, "with_a_coefficient_of_at_least_100_microvolt_per_K": {"highest_power_factor_over_relaxation_time_1e10_W_per_m_K2_s": {"300 K": 1.3, "600 K": 3.6, "900 K": 13}, "doping_at_that_power_factor_per_cm3": {"300 K": 4e+18, "600 K": 1e+19, "900 K": 1e+20}, "seebeck_coefficient_at_that_power_factor_microvolt_per_K": {"300 K": -133, "600 K": -126, "900 K": -100}}, "gap_of_these_bands_eV": 0.81}, "ground_state": {"method": "r²SCAN", "program": "dft", "energy_above_hull_meV_per_atom": 23, "magnetic_order": "none"}, "notes_on_the_results": {"notes": ["The bands are r²SCAN's, corrected by a fit to HSE06's own levels at 50 k-points. Near the edges the fit misses a point that is left out of it by about 11 meV, on average.", "The bands have a gap of 0.81 eV, against a gap of 0.19 eV in r²SCAN with spin–orbit coupling. HSE06 was made self-consistent on a thin k-mesh, which can widen a narrow gap by about 0.05 eV.", "Within 0.3 eV of their bottom, the conduction bands have minima at Γ (one valley). Near the valence band's top the fit misses one of HSE06's own levels by 32 meV.", "The undoped crystal's own electrons and holes change the coefficient by 10 μV/K or more up to 10¹⁸ per cm³ at 900 K, and the second set's often at heavier doping and lower temperature too. Those values hang on the gap, and on giving electrons and holes the same relaxation time.", "The undoped values hang on the gap, and the coefficient above all on the assumption that electrons and holes have the same relaxation time. At 600 K they hold only for a perfect crystal, since a real one's defects can outnumber so few carriers. At 300 K the gap is too wide for the sums to give them.", "A null Seebeck coefficient at one doping is where the Fermi level would lie over 0.5 eV beyond the gap, which wasn't calculated.", "The highest power factor is sought among the dopings of 10¹⁷ to 10²¹ per cm³ that give the coefficient the carriers' own sign, and leave the Fermi level within 0.5 eV of the gap. At 300, 600 and 900 K it is still rising at one of those limits. At 300, 600 and 900 K its coefficient is under 100 μV/K in size, so the carriers' own conduction of heat would leave a poor thermoelectric."]}, "run_times": {"this_property": ["r²SCAN+SOC single point with band energies, 9 runs (8 atoms, 5×5×5 k-mesh): from 13 s (bands at 9 k-points) to 29 s (bands at 74 k-points) on 16 vCPUs (AMD EPYC), summing to 3.1 min.", "Gaussian-process model of a hybrid's correction to the bands, 4 runs: 2 to 3 s each on 4 vCPUs (Intel Xeon), summing to 9 s.", "HSE06+SOC single point with band energies, 3 runs (8 atoms, 3×3×3 k-mesh, light settings): from 75 s (bands at 12 k-points) to 2.2 min (bands at 18 k-points) on 16 vCPUs (AMD EPYC), summing to 5.3 min.", "BoltzTraP2, band interpolation and Boltzmann transport (8 atoms, 10 bands, 321 irreducible k-points): 14 s on 4 vCPUs (Intel Xeon).", "BoltzTraP2, band interpolation and search for valleys (8 atoms, 10 bands, 321 irreducible k-points): 14 s on 4 vCPUs (Intel Xeon).", "Together these used 2.3 vCPU-hours."]}}